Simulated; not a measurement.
{"compound": "Ce(ptac)3(bipy)", "formula": "C34H38CeF9N2O6", "g_per_mol": 881.8, "ligands_with_charges_guessed_from_their_bond_lengths": {"ptac": "CC(C)(C)C(=O)C=C([O-])C(F)(F)F, bound by 2 O", "bipy": "c1ccnc(c1)-c1ccccn1, bound by 2 N"}, "crystal": "The start is a measured structure (at 180 K, Xu et al., 2018, doi:10.1039/c7dt04351a; COD 7045186). As it's used here, it's in P-1 and is made of molecules, with 2 C34H38CeF9N2O6 in a primitive cell.", "method": "Plane-wave PAW DFT in VASP 6.6.1, at 520 eV, without spin–orbit coupling. rev-vdW-DF2 relaxed the crystal, with its cell and in its starting symmetry unless a mode at Γ proved clearly unstable, and the free molecule. r²SCAN-D4, r²SCAN+rVV10 and, in all but the dearest crystals, PBE0-D4 are single points on those structures. The compound is taken to stay this crystal and to evaporate whole: melting, other crystal forms, the loss of a ligand and decomposition weren't calculated, so a value doesn't show that it can be sublimed. Each molecule is in a cube that keeps it over 9 Å from its images, with a dipole correction. The crystal's k-mesh is 2×2×1 for its energies, in a primitive cell of 9.4×12.3×17.6 Å, and repeats over at least 10.5 Å for its relaxation. PBE0's exact exchange is cut off at 7 Å in both phases. No larger or smaller molecule was tried in the vapour. Its vibrations weren't calculated, so it has no vapour pressure, and the crystal's stability is untested.", "known_errors": ["In a check against measurements, rev-vdW-DF2 met our marks for enthalpies and temperatures, but missed our mark for changes between like compounds. They're mostly halides, carbonyls, cyclopentadienyls and β-diketonates, with no amide or alkoxide. Some vibrations, single points and gases' shapes were redone after its first scores.", "On 69 measured crystals the enthalpy's mean error was 13% in rev-vdW-DF2, 13% in r²SCAN-D4, 19% in r²SCAN+rVV10 and 11% in PBE0-D4, with biases of +8%, +3%, +17% and +3%. Part of that is the measurements', as two of one compound differ by 13% on average, in the 39 that have several. In rev-vdW-DF2 the change between 92 like pairs was off by 14 kJ/mol (81% of its mean size), with the right sign in 40 of the 53 changes of 10 kJ/mol or more.", "On 29, the kelvins at which a measured pressure is reached were off by 8%, 12%, 8% and 12%, in that order of methods, and the pressures by a mean 1.0, 1.6, 1.0 and 1.7 powers of ten. For the 16 metal-organics, hypothetical packings included, log10 of the calculated pressure over the measured one averaged +1.2, +1.9, +0.1 and +2.4, and 9 M(acac)3's entropies of sublimation were 12 to 20% too high, which r²SCAN+rVV10's high enthalpies offset.", "Hypothetical packings were off by 24% in 25 enthalpies and 15% in 6 temperatures, in rev-vdW-DF2. The worst temperature, ZrBr4's, was off by -44%.", "A second DFT program, our DFT code, repeated 44 early crystals' static energies on the same structures. It differed by a mean 1.5% in r²SCAN+rVV10, but was always lower in rev-vdW-DF2: by 4 to 7% for compounds with carbon, and by up to 18% for halides.", "In small crystals, 680 eV (six tested) or finer grids (five) moved the static energies by 0.6% at most. Another 3 Å on the least vacuum and the mesh's least repeat (eleven) moved them by up to 0.3%, or 2% in SbI3. A larger cell for the vibrations moved six crystals' entropies by up to 1.6%, and their lowest optical modes by up to 7%, but in 39 whose first cell had forces of over 0.04 eV/Å it moved the entropy by up to 6%, and in 17 of those a low mode by 10 to 58%. ", "For a random 30 early molecules of over 35 atoms, a longer search of the gas's shapes, from another seed, gained at most 0.6 kJ/mol (0.3% of the static energy). "], "spin": {"net_unpaired_electrons": "0", "about": "No other spin of the crystal's own molecule was calculated. The 4f shell of Ce is held in the core, and isn't counted."}, "sublimation": [{"change": "Ce(ptac)3(bipy), crystal → Ce(ptac)3(bipy), gas", "static_energy_kJ_per_mol": {"rev-vdW-DF2": 213.1, "r²SCAN-D4": 196.9, "r²SCAN+rVV10": 230.5, "PBE0-D4": 187.6, "range": "42.9 kJ/mol, 21% of their mean size"}, "enthalpy_at_298_K_kJ_per_mol_guessed_as_2RT_less": {"rev-vdW-DF2": 208.2, "r²SCAN-D4": 191.9, "r²SCAN+rVV10": 225.5, "PBE0-D4": 182.6, "range": "42.9 kJ/mol, 21% of their mean size"}}], "parts_of_the_first_static_energy_kJ_per_mol": {"parting_the_rigid_molecules_in_rev-vdW-DF2": 230.2, "their_relaxing_in_the_gas_in_rev-vdW-DF2": -17.1, "the_D4_term_of_r²SCAN-D4": 117.3, "the_D4_term_of_PBE0-D4": 189.7}, "in_rev-vdW-DF2": {"mean_bonds_Å": {"measured": {"Ce–O": 2.436, "Ce–N": 2.676}, "relaxed_crystal": {"Ce–O": 2.463, "Ce–N": 2.678}, "gas": {"Ce–O": 2.457, "Ce–N": 2.696}}, "crystal": {"density_g_per_cm3": 1.556, "short_contacts_between_molecules_Å": {"C···H": 2.67, "O···H": 2.4, "H···H": 2.22, "Ce···C": 4.06}, "space_group": "P-1", "hall_symbol": "-P 1", "cell_Å_and_degrees": [9.436, 12.289, 17.567, 99.963, 103.885, 101.758], "fractional_sites": "Ce 0.0544 0.5399 0.2543; F 0.4361 0.8848 0.2508; F 0.4877 0.7663 0.1587; F 0.3690 0.8944 0.1240; F 0.2582 0.1164 0.2025; F 0.3607 0.2486 0.3154; F 0.4007 0.2817 0.2024; F 0.4920 0.8827 0.5306; F 0.5048 0.7044 0.5031; F 0.5795 0.8208 0.4305; O 0.2446 0.6634 0.2090; O 0.1971 0.3934 0.2441; O 0.2620 0.6483 0.3784; O 0.9294 0.5882 0.1307; O 0.8859 0.3565 0.1735; O 0.0158 0.7275 0.3035; N 0.0142 0.4310 0.3715; N 0.7961 0.5181 0.2924; C 0.9743 0.3076 0.4872; C 0.5375 0.5297 0.3399; C 0.1093 0.3248 0.4663; C 0.5643 0.5762 0.2761; C 0.8605 0.3533 0.4498; C 0.6396 0.4753 0.3781; C 0.1022 0.7380 0.1064; C 0.0143 0.2115 0.1844; C 0.2437 0.8439 0.3959; C 0.1235 0.3867 0.4080; C 0.6953 0.5684 0.2547; C 0.8837 0.4159 0.3924; C 0.7686 0.4702 0.3529; C 0.2304 0.7325 0.1629; C 0.1578 0.2845 0.2198; C 0.3116 0.7554 0.4089; C 0.9567 0.6625 0.0904; C 0.8811 0.2512 0.1637; C 0.0956 0.8260 0.3442; C 0.3802 0.8203 0.1736; C 0.2934 0.2314 0.2344; C 0.4719 0.7914 0.4688; C 0.8454 0.7810 0.9970; C 0.6758 0.6321 0.0387; C 0.8283 0.5717 0.9477; C 0.6133 0.2200 0.0812; C 0.7239 0.0510 0.0826; C 0.6765 0.1506 0.2089; C 0.9447 0.9147 0.2479; C 0.8947 0.9058 0.3810; C 0.1278 0.0428 0.3751; C 0.8269 0.6644 0.0191; C 0.7244 0.1669 0.1323; C 0.0191 0.9242 0.3377; H 0.9575 0.2596 0.5325; H 0.4379 0.5367 0.3596; H 0.2022 0.2913 0.4944; H 0.4853 0.6183 0.2442; H 0.7547 0.3409 0.4658; H 0.6194 0.4386 0.4280; H 0.1157 0.8026 0.0717; H 0.0053 0.1203 0.1701; H 0.3070 0.9302 0.4291; H 0.2269 0.4015 0.3892; H 0.7229 0.6047 0.2058; H 0.8600 0.8501 0.0497; H 0.7431 0.7798 0.9504; H 0.9416 0.8018 0.9723; H 0.6699 0.6971 0.0889; H 0.6590 0.5489 0.0549; H 0.5824 0.6270 0.9856; H 0.7357 0.5668 0.8941; H 0.8128 0.4874 0.9626; H 0.9361 0.5917 0.9324; H 0.6095 0.3025 0.1156; H 0.4993 0.1617 0.0620; H 0.6458 0.2344 0.0268; H 0.6076 0.9960 0.0606; H 0.7930 0.0052 0.1183; H 0.7649 0.0605 0.0297; H 0.6730 0.2328 0.2441; H 0.7553 0.1144 0.2479; H 0.5630 0.0919 0.1914; H 0.8808 0.9799 0.2425; H 0.8663 0.8299 0.2194; H 0.0303 0.9286 0.2150; H 0.8135 0.8218 0.3537; H 0.8323 0.9724 0.3760; H 0.9436 0.9114 0.4457; H 0.1738 0.0572 0.4409; H 0.0669 0.1085 0.3636; H 0.2230 0.0560 0.3488"}, "gas": {"Ce(ptac)3(bipy)": {"search": "The learned potential OrbMol-v2 relaxed 24 shaken starts, with any groups turned, and no other isomer tried. DFT relaxed the shape that it has in the crystal's start, and the potential's lowest. The first ended lower, by 0.4 kJ/mol.", "ligand_atoms_at_bonding_distance": "Ce has 2 N and 6 O", "dipole_D": 14.08, "structure_Å": "Ce 0.075 -0.038 -0.086; F 1.443 3.343 3.279; F 3.366 2.281 3.188; F 3.182 4.295 2.333; F 2.608 -5.298 0.715; F 1.040 -4.508 2.035; F 3.064 -3.652 2.093; F -2.949 0.745 4.890; F -3.126 -1.164 3.817; F -1.223 -0.604 4.761; O 1.534 1.320 1.329; O 1.291 -2.005 0.746; O -1.185 -0.292 1.996; O 1.243 1.618 -1.475; O 0.899 -1.403 -1.981; O -1.325 1.953 0.275; N -1.711 -2.053 -0.413; N -1.725 0.060 -2.069; C -3.001 -4.455 -0.956; C -3.251 0.187 -4.390; C -2.305 -4.286 0.238; C -2.496 1.285 -3.984; C -3.061 -3.400 -1.863; C -3.237 -0.969 -3.615; C 2.335 3.141 -0.023; C 1.735 -3.449 -1.130; C -2.170 1.850 2.485; C -1.673 -3.064 0.466; C -1.750 1.174 -2.812; C -2.410 -2.197 -1.560; C -2.459 -1.009 -2.450; C 2.091 2.448 1.165; C 1.678 -3.095 0.219; C -1.826 0.521 2.734; C 1.944 2.669 -1.300; C 1.372 -2.565 -2.181; C -1.911 2.512 1.259; C 2.535 3.101 2.492; C 2.113 -4.147 1.261; C -2.282 -0.114 4.063; C 3.063 4.751 -2.318; C 1.155 3.611 -3.476; C 3.382 2.458 -3.295; C 2.535 -1.956 -4.281; C 2.086 -4.391 -3.852; C 0.180 -2.835 -4.344; C -1.091 4.777 0.669; C -3.328 3.973 -0.160; C -3.030 4.607 2.249; C 2.389 3.399 -2.579; C 1.553 -2.968 -3.656; C -2.352 3.968 1.033; H -3.499 -5.400 -1.182; H -3.852 0.229 -5.300; H -2.239 -5.080 0.982; H -2.481 2.213 -4.557; H -3.608 -3.521 -2.797; H -3.835 -1.828 -3.916; H 2.875 4.080 0.052; H 2.117 -4.435 -1.372; H -2.700 2.380 3.270; H -1.113 -2.878 1.386; H -1.141 2.002 -2.443; H 2.394 5.444 -1.783; H 3.329 5.218 -3.279; H 3.990 4.643 -1.736; H 0.402 4.241 -2.974; H 0.695 2.647 -3.733; H 1.454 4.114 -4.409; H 3.695 2.903 -4.252; H 2.913 1.483 -3.493; H 4.282 2.294 -2.681; H 2.161 -0.930 -4.155; H 2.653 -2.164 -5.356; H 3.528 -2.025 -3.807; H 2.180 -4.601 -4.929; H 1.407 -5.145 -3.424; H 3.081 -4.521 -3.400; H -0.211 -1.814 -4.232; H -0.549 -3.540 -3.910; H 0.276 -3.061 -5.418; H -1.369 5.817 0.435; H -0.584 4.338 -0.202; H -0.376 4.793 1.508; H -2.857 3.528 -1.048; H -3.623 5.008 -0.398; H -4.241 3.401 0.072; H -3.956 4.080 2.528; H -3.299 5.648 2.013; H -2.361 4.626 3.124"}}}, "run_times": ["r²SCAN single point on a molecule, to choose its spin, in VASP (90 atoms): 115 s on 32 vCPUs (Intel Xeon).", "rev-vdW-DF2 relaxation of a crystal and its cell in VASP (180 atoms): 3,862 s on 16 vCPUs (AMD EPYC).", "single points on a crystal, up to r²SCAN+rVV10, in VASP (180 atoms): 1,502 s on 16 vCPUs (Intel Xeon).", "single points on a crystal, up to PBE0, in VASP (180 atoms): 7,076 s on 32 vCPUs (AMD EPYC).", "rev-vdW-DF2 single point on a molecule in its crystal's shape, in VASP (90 atoms): 392 s on 32 vCPUs (Intel Xeon).", "a search of a molecule's shapes, with the learned potential OrbMol-v2 (90 atoms): 420 s on 8 vCPUs (AMD EPYC).", "rev-vdW-DF2 relaxation of a molecule in VASP, 2 runs (90 atoms): 3,218 to 4,413 s each on 32 vCPUs (AMD EPYC).", "single points on a molecule, up to r²SCAN+rVV10, in VASP (90 atoms): 913 s on 32 vCPUs (Intel Xeon).", "single points on a molecule, up to PBE0, in VASP (90 atoms): 3,863 s on 32 vCPUs (AMD EPYC)."]}